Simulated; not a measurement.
{"formula": "Sc2Cu5Zn12", "space_group": "R-3m", "property": "relaxed structure and formation energy", "method": {"name": "r²SCAN", "program": "dft", "known_error": "On alloys and other crystals with few anions or none in our tests, it missed measured formation enthalpies by 0.05 eV per atom and volumes by 1.5% on average. Its competing phases and elements may have used any of our builds. Put on one zero, their energies agreed within 0.13 meV per atom in nine of ten, but about one magnetic run in fifty ended in another state."}, "notes": ["A learned potential took the relaxation's first steps, and DFT finished it. No distortion of lower symmetry was looked for, except any that an order of spins or orbitals brings, so the crystal may be unstable against one.", "The hull is built from a list of measured and predicted phases of these elements, in the same method. Most of those were relaxed by a learned potential and then loosely by DFT, which in a few left the potential's cell as it was.", "In our tests the cohesive energies of 22 transition metals missed by 0.4 eV per atom on average, and a compound carries its elements' errors in proportion.", "The states at the Fermi level are averaged over about 0.1 eV.", "A label such as Cu1 counts that element's sites, in the structure's order.", "The formation energy is relative to hcp Sc (ferromagnetic in r²SCAN, unlike the real metal; the moments lower that metal by about 40 meV per Sc atom), fcc Cu and hcp Zn.", "Our list of phases has no other structure of this formula, so none was compared."], "values": {"formation_energy_eV_per_atom": -0.224, "energy_above_hull_meV_per_atom": 3, "cohesive_energy_eV_per_atom": 2.6, "band_gap_eV": 0.0, "states_at_fermi_level_per_eV_per_atom": 0.38, "unenhanced_sommerfeld_coefficient_mJ_per_K2_per_mol_of_atoms": 0.89, "density_g_per_cm3": 7.33, "volume_Å3_per_atom": 14.21, "magnetic_order": "none", "dimensions_of_bonding": 3, "is_polar": false, "nearest_neighbours_Å": {"Cu–Zn": 2.48, "Cu–Cu": 2.55, "Sc–Cu": 2.92}, "neighbours": {"Sc": "4 Cu (1 at 2.92 and 3 at 3.24 Å) and 15 Zn at 3.04 to 3.40 Å", "Cu1": "4 Cu (1 at 2.55 and 3 at 2.62 Å), 9 Zn (3 at 2.69 and 6 at 2.84 Å) and 1 Sc at 2.92 Å", "Cu2": "8 Zn (4 at 2.48 and 4 at 2.49 Å), 2 Cu at 2.62 Å and 2 Sc at 3.24 Å [icosahedron]", "Zn1": "4 Cu (2 at 2.48 and 2 at 2.84 Å), 6 Zn (2 at 2.54, 2 at 2.60 and 2 at 2.65 Å) and 2 Sc at 3.04 Å [distorted icosahedron]", "Zn2": "3 Cu (2 at 2.49 and 1 at 2.69 Å), 6 Zn (2 at 2.51, 2 at 2.60 and 2 at 2.65 Å) and 3 Sc (1 at 3.12, 1 at 3.15 and 1 at 3.40 Å)"}, "lowest_mixture_of_other_formulas": [{"formula": "ScCu4Zn8", "space_group": "I4/mmm", "share_of_atoms": 0.827, "formation_energy_eV_per_atom": -0.201, "structure_is_from": "Alexandria"}, {"formula": "ScZn3", "space_group": "Pnma", "share_of_atoms": 0.137, "formation_energy_eV_per_atom": -0.359, "structure_is_by_analogy": true}, {"formula": "Sc6Cu7Zn16", "space_group": "Fm-3m", "share_of_atoms": 0.035, "formation_energy_eV_per_atom": -0.318, "structure_is_by_analogy": true}], "energy_above_that_mixture_meV_per_atom": 3}, "structure": {"cell": {"a": 8.597, "c": 12.652}, "sites": [["Sc", "6c", 0, 0, 0.3318], ["Cu", "6c", 0, 0, 0.1009], ["Cu", "9d", 0.5, 0, 0.5], ["Zn", "18f", 0.2949, 0, 0], ["Zn", "18h", 0.1665, 0.8335, 0.1822]], "relaxed_in": "r²SCAN", "before_relaxation": {"source": "a calculated one from the Alexandria database", "space_group": "R-3m", "cell": {"a": 8.709, "c": 12.868}, "sites": [["Sc", "6c", 0, 0, 0.3302], ["Cu", "6c", 0, 0, 0.1014], ["Cu", "9d", 0.5, 0, 0.5], ["Zn", "18f", 0.2952, 0, 0], ["Zn", "18h", 0.1665, 0.8335, 0.1833]]}}, "notes_on_the_results": {"notes": ["The relaxed crystal is itself among the listed phases, one from Alexandria.", "No lower state came from starting with parallel or opposed spins."]}, "run_times": {"relaxation_and_ground_state": ["The learned potential PET-MAD, first guess at the structure, which DFT may not use (19 atoms): 20 s on 4 vCPUs (AMD EPYC).", "r²SCAN single point, 7 runs (19 atoms): from 15 s (112 k-points, light settings) to 38 s (112 k-points, spin-polarised, light settings) on 4 vCPUs (AMD EPYC), summing to 2.5 min.", "r²SCAN single point, 5 runs: from 12 s (19 atoms, 400 k-points) to 46 s (38 atoms, 64 k-points, spin-polarised, light settings) on 16 vCPUs (AMD EPYC), summing to 2.2 min.", "r²SCAN relaxation (19 atoms, 175 k-points, 4 steps): 12 s on 16 vCPUs (AMD EPYC).", "r²SCAN single point with band energies (19 atoms, 175 k-points, bands at 98 k-points): 15 s on 16 vCPUs (AMD EPYC).", "Together these used 55 vCPU-minutes."]}}